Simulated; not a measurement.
{"formula": "Ba3ThSe5S2", "space_group": "Imm2", "property": "point defect", "of": {"defect": "Se vacancy", "site": ["Se", "4d", 0, 0.4046, 0.6177]}, "method": {"name": "HSE06 supercell at one k-point, with the atoms held where r²SCAN+rVV10 left them after a search in PBEsol, and corrected for its size", "program": "VASP 6.6.1, with our DFT code for the band gap and the permittivities, and pydefect 0.10.1 for the correction", "known_error": "Seven anion vacancies' levels were 0.5 eV from measured ones on average."}, "notes": ["Only the nearest neighbours are listed, so longer bonds may be left out.", "The remaining notes are on the crystal's structure and ground state.", "The gap in r²SCAN+rVV10 is typically 20 to 30% too narrow, by our tests."], "caution": "Some of these results are doubtful; see the notes after them.", "structure": {"cell": {"a": 5.818, "b": 12.45, "c": 9.342}, "sites": [["Ba", "2a", 0, 0, 0], ["Ba", "4d", 0, 0.2625, 0.2986], ["Th", "2b", 0, 0.5, 0.92], ["Se", "2a", 0, 0, 0.3603], ["Se", "4d", 0, 0.2652, 0.9537], ["Se", "4d", 0, 0.4046, 0.6177], ["S", "4c", 0.3196, 0, 0.7088]], "relaxed_in": "r²SCAN+rVV10", "starting_structure": "a calculated one, made by putting other elements into a structure from the Materials Project or the Crystallography Open Database and relaxing it with the learned potential PET-OMat"}, "values": {"host_band_gap_eV": 2.48, "stable_charges": null, "transition_levels": [{"charges": "0/-2", "above_valence_band_eV": null, "below_conduction_band_eV": null}]}, "ground_state": {"method": "r²SCAN+rVV10", "program": "our DFT code", "energy_above_hull_meV_per_atom": 33, "magnetic_order": "none"}, "notes_on_the_results": {"notes": ["Charges from +2 to −2 were calculated, in a supercell of 55 atoms whose images lie 11.7 Å apart. There, at one mean-value k-point, away from Γ, VASP relaxed eleven defect structures with PBEsol, and then, with r²SCAN+rVV10, the best at each charge that the defect held. A relaxation stops, often at its first step in the second functional, once it is predicted to gain under 4 meV more in the first or 8 meV in the second, and that gain is counted. One that runs out of steps may have up to 50 meV left. The size correction (after Kumagai and Oba) uses a static permittivity of 10.3 to 13.3 by axis. Of three sites it is on the one that is lowest at a charge of 0, by 0.00 and 1.86 eV in PBEsol. Its other charges were started only there, and on another site its levels may differ.", "VASP then ran HSE06 on three of the defect's structures and on the perfect cell, with the atoms held. Those are the states that were stable in r²SCAN or might become so, and the hybrid hasn't tested any other charge. The valence-band top is the perfect cell's highest level, moved by r²SCAN's step from its k-point to the true top, and the gap of 2.5 eV is HSE06's by our DFT code. These values leave out spin–orbit coupling, which narrows the ground state's gap by 0.05 eV.", "The study in r²SCAN has these doubts. At a charge of −2, but for the move of the conduction-band bottom to HSE06's, electrons are bound hardly more deeply than in the perfect crystal, if at all, and may lie on the host. So that charge isn't counted. Whether a charge more negative than 0 is stable isn't known, since that turns on an energy that this method can't give. The hybrid ran only on its structures, so a level beside a charge of −2 isn't settled here either.", "As the Fermi level rises through the gap, the defect's charge seems to go from 0 to −2. (0/−2) isn't settled, and came out 1.62 eV above the valence-band top and 0.87 eV below the conduction-band bottom. It takes more than one electron at once (negative U), and there the charge −1 lies 0.16 eV higher. No positive state was found to be stable in the gap.", "Counting from the valence-band top, the study from r²SCAN+rVV10's energies, in the same gap, has (0/−2) at 1.47 eV. Not all of that study's levels are settled.", "At a charge of 0, its nearest Se (at first 2.37 Å away) moves about 0.6 Å inwards. At a charge of −2, one Se atom nearby moves 1.3 Å, to lie between two empty sites, and then has 1 Th at 2.91 Å and 2 Ba at 3.16 to 3.22 Å.", "HSE06 often makes so wide a gap too narrow, by a few tenths of an eV or, in the widest, by over 2 eV, so levels may lie further from one edge or both than is given, and one just inside the true gap may be missed."]}, "run_times": {"this_property": ["Our DFT code, r²SCAN single point, 2 runs (11 atoms): 14 s (32 k-points) and 29 s (135 k-points) on 4 vCPUs (Intel Xeon).", "Our DFT code, r²SCAN single point with band energies, 4 runs (11 atoms): from 14 s (32 k-points, bands at 17 k-points) to 38 s (32 k-points, bands at 57 k-points) on 4 vCPUs, summing to 93 s.", "Our DFT code, HSE06 single point with band energies (11 atoms, 32 k-points, bands at 2 k-points): 1.9 min on 16 vCPUs (Intel Xeon).", "Our DFT code, r²SCAN DFPT Γ-point phonons, permittivity and Born charges with their ground state (11 atoms, 45 k-points, further k-points of its own for the field's response): 35 s on 16 vCPUs (AMD EPYC).", "pydefect, finite-size charge corrections, 11 runs: 2 s each on 4 vCPUs, summing to 22 s.", "Its runs, timed or not, include those on the perfect crystal, and the semilocal search for the defect's structures."]}}